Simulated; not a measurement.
{"formula": "HoVO3", "space_group": "Pnma", "property": "infrared spectrum", "method": {"name": "r²SCAN+U (U = 1 eV on V), from the harmonic vibrations at Γ and the Born charges, with those charges from Berry phases, and with the electronic permittivity in HSE06", "program": "our DFT code", "known_error": "In our tests of r²SCAN on 200 measured infrared and Raman lines of 41 crystals, half of the frequencies were within 1.6% and nine in ten within 7%, soft ones worst, but no intensity was compared with a measurement; none of those tests used our PAW files with 4f in the core or was on a magnet."}, "notes": ["In our tests HSE06's electronic permittivity was 5% below the measured one in MnO, and 7 to 25% below PBEsol+U's in four oxides.", "By symmetry, the optical modes are 7Ag + 5B1g + 7B2g + 5B3g, seen in Raman spectra alone; 9B1u + 7B2u + 9B3u, seen in infrared spectra alone; and 8Au, seen in neither.", "Only a few kinds of bond are examined in naming a mode's motion, so it may also stretch others.", "The lines are at their harmonic, transverse frequencies. Stability away from Γ wasn't calculated. Intensities are areas, averaged over directions and for a mole of the formula as it's written. A relative one has the largest as 100, and is null where symmetry forbids the line. Brackets give the direction of the field that is absorbed. Only the main shares of the kinetic energy are given.", "The remaining notes are on the crystal's structure and ground state.", "Ho is calculated as trivalent, with its 4f electrons held in the core, so their moment and levels are left out. Its PAW file is pslibrary's, regenerated with an added f projector that was set by agreement with VASP.", "In our tests on oxides, the gap in r²SCAN with a U missed measured ones by 0.5 eV on average, and was about as often too wide as too narrow.", "r²SCAN+U can choose the wrong magnetic order, or give one to a crystal that really has none."], "caution": "Some of these results are doubtful; see the notes after them.", "structure": {"cell": {"a": 5.597, "b": 7.519, "c": 5.264}, "sites": [["Ho", "4c", 0.0725, 0.25, 0.4758], ["V", "4a", 0, 0, 0], ["O", "4c", 0.4598, 0.25, 0.6176], ["O", "8d", 0.2008, 0.5595, 0.6844]], "relaxed_in": "r²SCAN+U (U = 1 eV on V)", "starting_structure": "a measured one from the Crystallography Open Database"}, "values": {"infrared_active_lines": 25, "strongest_line_cm-1": 381, "its_intensity_km_per_mol": 656, "total_intensity_km_per_mol": 4875, "highest_polar_longitudinal_frequency_cm-1": 740, "lines": [{"frequency_cm-1": 77, "symmetry": "Au", "relative_intensity": null, "raman_active": false, "kinetic_energy": "Ho 83%"}, {"frequency_cm-1": 104, "symmetry": "B2g", "relative_intensity": null, "raman_active": true, "kinetic_energy": "Ho 97%"}, {"frequency_cm-1": 112, "symmetry": "Ag", "relative_intensity": null, "raman_active": true, "kinetic_energy": "Ho 98%"}, {"frequency_cm-1": 114, "symmetry": "B3u (∥ a)", "relative_intensity": 0, "raman_active": false, "kinetic_energy": "Ho 88%"}, {"frequency_cm-1": 121, "symmetry": "B3g", "relative_intensity": null, "raman_active": true, "kinetic_energy": "Ho 96%"}, {"frequency_cm-1": 130, "symmetry": "B1u (∥ c)", "relative_intensity": 1, "raman_active": false, "kinetic_energy": "Ho 87%"}, {"frequency_cm-1": 132, "symmetry": "B1g", "relative_intensity": null, "raman_active": true, "kinetic_energy": "Ho 83%, O 17%"}, {"frequency_cm-1": 136, "symmetry": "Ag", "relative_intensity": null, "raman_active": true, "kinetic_energy": "Ho 93%"}, {"frequency_cm-1": 163, "symmetry": "B2g", "relative_intensity": null, "raman_active": true, "kinetic_energy": "Ho 99%"}, {"frequency_cm-1": 164, "symmetry": "B2u (∥ b)", "relative_intensity": 32, "raman_active": false, "kinetic_energy": "O 46%, Ho 29%, V 25%"}, {"frequency_cm-1": 176, "symmetry": "Au", "relative_intensity": null, "raman_active": false, "kinetic_energy": "V 47%, O 39%"}, {"frequency_cm-1": 181, "symmetry": "B1u (∥ c)", "relative_intensity": 32, "raman_active": false, "kinetic_energy": "Ho 35%, O 33%, V 32%"}, {"frequency_cm-1": 198, "symmetry": "B2u (∥ b)", "relative_intensity": 0, "raman_active": false, "kinetic_energy": "V 75%, O 19%"}, {"frequency_cm-1": 213, "symmetry": "B3u (∥ a)", "relative_intensity": 28, "raman_active": false, "kinetic_energy": "V 38%, Ho 37%, O 25%"}, {"frequency_cm-1": 231, "symmetry": "Au", "relative_intensity": null, "raman_active": false, "kinetic_energy": "V 85%"}, {"frequency_cm-1": 255, "symmetry": "B1g", "relative_intensity": null, "raman_active": true, "kinetic_energy": "O 88%"}, {"frequency_cm-1": 271, "symmetry": "Ag", "relative_intensity": null, "raman_active": true, "kinetic_energy": "O 93%"}, {"frequency_cm-1": 276, "symmetry": "B3u (∥ a)", "relative_intensity": 21, "raman_active": false, "kinetic_energy": "V 61%, O 38%"}, {"frequency_cm-1": 285, "symmetry": "Au", "relative_intensity": null, "raman_active": false, "kinetic_energy": "O 72%, V 28%"}, {"frequency_cm-1": 302, "symmetry": "B3u (∥ a)", "relative_intensity": 6, "raman_active": false, "kinetic_energy": "O 75%, V 21%"}, {"frequency_cm-1": 304, "symmetry": "B3g", "relative_intensity": null, "raman_active": true, "kinetic_energy": "O 97%"}, {"frequency_cm-1": 320, "symmetry": "B2u (∥ b)", "relative_intensity": 66, "raman_active": false, "kinetic_energy": "V 66%, O 34%"}, {"frequency_cm-1": 321, "symmetry": "B2g", "relative_intensity": null, "raman_active": true, "kinetic_energy": "O 99%"}, {"frequency_cm-1": 327, "symmetry": "B1u (∥ c)", "relative_intensity": 7, "raman_active": false, "kinetic_energy": "O 55%, V 40%"}, {"frequency_cm-1": 334, "symmetry": "B1u (∥ c)", "relative_intensity": 2, "raman_active": false, "kinetic_energy": "V 50%, O 48%"}, {"frequency_cm-1": 344, "symmetry": "B1u (∥ c)", "relative_intensity": 23, "raman_active": false, "kinetic_energy": "O 52%, V 46%"}, {"frequency_cm-1": 345, "symmetry": "Ag", "relative_intensity": null, "raman_active": true, "kinetic_energy": "O 100%"}, {"frequency_cm-1": 360, "symmetry": "Au", "relative_intensity": null, "raman_active": false, "kinetic_energy": "V 72%, O 28%"}, {"frequency_cm-1": 360, "symmetry": "B1g", "relative_intensity": null, "raman_active": true, "kinetic_energy": "O 97%"}, {"frequency_cm-1": 361, "symmetry": "B2u (∥ b)", "relative_intensity": 2, "raman_active": false, "kinetic_energy": "V 74%, O 24%"}, {"frequency_cm-1": 366, "symmetry": "B3u (∥ a)", "relative_intensity": 8, "raman_active": false, "kinetic_energy": "V 56%, O 37%"}, {"frequency_cm-1": 371, "symmetry": "B2g", "relative_intensity": null, "raman_active": true, "kinetic_energy": "O 98%"}, {"frequency_cm-1": 381, "symmetry": "B3u (∥ a)", "relative_intensity": 100, "raman_active": false, "kinetic_energy": "O 54%, V 46%"}, {"frequency_cm-1": 393, "symmetry": "Au", "relative_intensity": null, "raman_active": false, "kinetic_energy": "O 57%, V 41%", "motion": "stretches V–O"}, {"frequency_cm-1": 403, "symmetry": "B2u (∥ b)", "relative_intensity": 93, "raman_active": false, "kinetic_energy": "O 77%, V 22%", "motion": "stretches V–O"}, {"frequency_cm-1": 411, "symmetry": "B1u (∥ c)", "relative_intensity": 40, "raman_active": false, "kinetic_energy": "V 69%, O 26%", "motion": "stretches V–O"}, {"frequency_cm-1": 429, "symmetry": "Ag", "relative_intensity": null, "raman_active": true, "kinetic_energy": "O 99%"}, {"frequency_cm-1": 446, "symmetry": "B1u (∥ c)", "relative_intensity": 68, "raman_active": false, "kinetic_energy": "O 75%, V 25%", "motion": "stretches V–O"}, {"frequency_cm-1": 454, "symmetry": "B3g", "relative_intensity": null, "raman_active": true, "kinetic_energy": "O 100%"}, {"frequency_cm-1": 455, "symmetry": "Ag", "relative_intensity": null, "raman_active": true, "kinetic_energy": "O 99%"}, {"frequency_cm-1": 478, "symmetry": "B3u (∥ a)", "relative_intensity": 40, "raman_active": false, "kinetic_energy": "O 81%, V 19%", "motion": "stretches V–O"}, {"frequency_cm-1": 488, "symmetry": "B2g", "relative_intensity": null, "raman_active": true, "kinetic_energy": "O 99%"}, {"frequency_cm-1": 494, "symmetry": "B3g", "relative_intensity": null, "raman_active": true, "kinetic_energy": "O 100%", "motion": "stretches V–O"}, {"frequency_cm-1": 506, "symmetry": "Au", "relative_intensity": null, "raman_active": false, "kinetic_energy": "O 86%", "motion": "stretches V–O"}, {"frequency_cm-1": 511, "symmetry": "B2u (∥ b)", "relative_intensity": 0, "raman_active": false, "kinetic_energy": "O 87%", "motion": "stretches V–O"}, {"frequency_cm-1": 513, "symmetry": "B1u (∥ c)", "relative_intensity": 2, "raman_active": false, "kinetic_energy": "O 96%"}, {"frequency_cm-1": 520, "symmetry": "B1g", "relative_intensity": null, "raman_active": true, "kinetic_energy": "O 100%", "motion": "stretches V–O"}, {"frequency_cm-1": 527, "symmetry": "B2g", "relative_intensity": null, "raman_active": true, "kinetic_energy": "O 100%"}, {"frequency_cm-1": 532, "symmetry": "B3u (∥ a)", "relative_intensity": 34, "raman_active": false, "kinetic_energy": "O 89%", "motion": "stretches V–O"}, {"frequency_cm-1": 537, "symmetry": "Au", "relative_intensity": null, "raman_active": false, "kinetic_energy": "O 93%", "motion": "stretches V–O"}, {"frequency_cm-1": 541, "symmetry": "Ag", "relative_intensity": null, "raman_active": true, "kinetic_energy": "O 100%", "motion": "stretches V–O"}, {"frequency_cm-1": 542, "symmetry": "B2u (∥ b)", "relative_intensity": 59, "raman_active": false, "kinetic_energy": "O 94%", "motion": "stretches V–O"}, {"frequency_cm-1": 556, "symmetry": "B1u (∥ c)", "relative_intensity": 40, "raman_active": false, "kinetic_energy": "O 95%", "motion": "stretches V–O"}, {"frequency_cm-1": 562, "symmetry": "B3u (∥ a)", "relative_intensity": 40, "raman_active": false, "kinetic_energy": "O 81%, V 19%"}, {"frequency_cm-1": 668, "symmetry": "B1g", "relative_intensity": null, "raman_active": true, "kinetic_energy": "O 98%", "motion": "stretches V–O"}, {"frequency_cm-1": 671, "symmetry": "B2g", "relative_intensity": null, "raman_active": true, "kinetic_energy": "O 100%", "motion": "stretches V–O"}, {"frequency_cm-1": 701, "symmetry": "B3g", "relative_intensity": null, "raman_active": true, "kinetic_energy": "O 100%", "motion": "stretches V–O"}]}, "ground_state": {"method": "r²SCAN+U", "program": "our DFT code", "energy_above_hull_meV_per_atom": 0, "magnetic_order_without_4f_moments": "antiferromagnetic"}, "notes_on_the_results": {"notes": ["The second strongest line, at 403 cm⁻¹, is 93% as strong as the strongest, so a small error could make them change places.", "The Born charges, as means over directions and each element's atoms, are 3.97 for Ho, 3.65 for V and −2.54 for O. A line's dipole needn't follow from the mean Born charges, since their principal values run from 2.79 to 4.20 for V and from −3.51 to −1.86 for O."]}, "run_times": {"this_property": ["Our DFT code, r²SCAN+U finite-difference Γ-point phonons with their ground state (20 atoms, 96 k-points, spin-polarised): 22 min on 16 vCPUs (AMD EPYC).", "Our DFT code, r²SCAN+U single point with Berry-phase polarisation, 18 runs (20 atoms, 245 k-points, spin-polarised): 30 s to 2.6 min each on 16 vCPUs, summing to 25 min.", "Our DFT code, HSE06 single point (20 atoms, 36 k-points, spin-polarised): 4.3 min on 16 vCPUs (AMD EPYC).", "Our DFT code, HSE06 DFPT permittivity and Born charges with their ground state (20 atoms, 36 k-points, spin-polarised): 18 min on 32 vCPUs (AMD EPYC).", "Together these used 23 vCPU-hours."]}}